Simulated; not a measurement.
{"formula": "La6Pd2Al", "space_group": "Immm", "property": "orbital make-up of the electronic states", "method": {"name": "r²SCAN, with Löwdin's projections of the states", "program": "our DFT code", "known_error": "In our tests on 61 crystals, our DFT code and VASP agreed within 0.05 eV on a centre and 1 point on a share nine times in ten, but another choice of orbitals often changes a share by 10 to 60% of itself, and typically moves a centre by 0.1 eV, or by 0.3 for an early metal's d and 0.7 for a metal's p."}, "notes": ["Our DFT code projects the states on free atoms' orbitals, made orthogonal by Löwdin's method, and our own script averages over energy, so counts and shares are approximate.", "A shell's centre is the mean energy of the middle 80% of its filled states, over all its element's atoms, and its marks are the means around their 10% and 90% points. Its count includes its share of the bonds, so a formally empty shell has one too.", "Energies are from the Fermi level, and states are counted down to −12 eV, or −17 for La 5d and Al 3p. A shell may have gaps between its marks, so its centre is a mean and needn't be a level. Weight in a distant band can pull a mark far out, and the centre too.", "Densities of states are of both spins, and are converged to about 5%, except beside narrow peaks and in dips. Those at the Fermi level are averaged over about 0.1 eV, so beside a steep edge they take in its tail.", "The rest of the states lies in shells that aren't named, such as most elements' outer s, or in no orbital, as between the atoms. Most metals' empty p shells aren't projected on, so their neighbours' counts and shares take in part of that weight.", "The d shell of La is wide enough to take in part of the neighbours' states, so its weight in the filled states and at the Fermi level can be too high.", "The f shell of La is empty in the free atom, so its count is mixed in from other states, and its weight in the filled states and at the Fermi level depends much on the projection."], "structure": {"cell": {"a": 9.733, "b": 10.505, "c": 10.802}, "sites": [["La", "8l", 0, 0.314, 0.2434], ["La", "8m", 0.1923, 0, 0.1617], ["La", "8n", 0.2873, 0.3292, 0], ["Pd", "4g", 0, 0.2088, 0], ["Pd", "4i", 0, 0, 0.3634], ["Al", "2b", 0, 0.5, 0.5], ["Al", "2d", 0.5, 0, 0.5]], "relaxed_in": "r²SCAN", "starting_structure": "a calculated one from the Alexandria database"}, "values": {"filled_shells": {"La 5d": {"electrons_per_atom": 2.2, "centre_eV": -1.48, "lower_mark_eV": -3.9, "upper_mark_eV": -0.3}, "La 4f": {"electrons_per_atom": 0.1, "centre_eV": -1.51, "lower_mark_eV": -3.8, "upper_mark_eV": -0.1}, "Pd 4d": {"electrons_per_atom": 9.1, "centre_eV": -3.7, "lower_mark_eV": -4.2, "upper_mark_eV": -3.1}, "Al 3p": {"electrons_per_atom": 2.1, "centre_eV": -1.43, "lower_mark_eV": -2.9, "upper_mark_eV": -0.5}}, "states_at_the_fermi_level_per_eV_per_atom": 0.89, "mean_states_per_eV_per_atom_in_ranges_from_the_fermi_level": {"−1.5 to 0 eV": 0.87, "−0.3 to 0 eV": 0.76, "0 to 0.3 eV": 1.2, "0 to 1.5 eV": 1.58}, "shares_at_the_fermi_level_percent": {"La 5d": 70, "La 4f": 8, "Al 3p": 4, "Pd 4d": 3, "the rest": 14}, "states_at_the_fermi_level_per_eV_per_atom_of_its_element": {"La 5d": 0.93, "La 4f": 0.11, "Pd 4d": 0.12, "Al 3p": 0.33}}, "ground_state": {"method": "r²SCAN", "program": "our DFT code", "energy_above_hull_meV_per_atom": 32, "magnetic_order": "none"}, "notes_on_the_results": {"notes": ["Within 1.5 eV of the Fermi level the density of states, per eV and atom and averaged over about 0.1 eV, is highest (2.23) at the upper end of that range. Within 1.5 eV of the Fermi level it is lowest (0.73) at −0.25 eV."]}, "run_times": {"this_property": ["Our DFT code, r²SCAN single point with density of states (18 atoms, 5×5×5 k-mesh, 9×9×9 k-mesh for the density of states): 2.0 min on 16 vCPUs (Intel Xeon)."]}}